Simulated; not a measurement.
{"formula": "Pd4Au4Sn", "space_group": "I4/mmm", "property": "plasma frequency and Fermi velocity", "method": {"name": "r²SCAN", "program": "The DFT code and BoltzTraP2 26.3.1", "known_error": "In our tests on 28 metals, its plasma frequencies missed the measured ones by 13% in the median and were mostly too high, most of all in the magnets Fe and FeSn, at 1.7 and 2.6 times the measured."}, "notes": ["BoltzTraP2 interpolated the bands from 357 irreducible k-points. The sums over the Fermi surface are at 300 K, without spin–orbit coupling. The plasma frequency is Drude's, unscreened. All electrons are taken to have one mean free path λ, which isn't calculated. Correlations that make electrons heavier are left out."], "structure": {"cell": {"a": 8.412, "c": 4.244}, "sites": [["Pd", "8i", 0.3306, 0, 0], ["Au", "8h", 0.3303, 0.3303, 0], ["Sn", "2a", 0, 0, 0]], "relaxed_in": "r²SCAN", "starting_structure": "a calculated one from the Alexandria database"}, "values": {"plasma_frequency_eV": 5.68, "rms_fermi_velocity_1e5_m_per_s": 7.53, "resistivity_times_mean_free_path_1e-16_ohm_m2": 12.4, "lowest_plasma_frequency_eV": 4.72, "highest_plasma_frequency_eV": 6.1, "resistivity_times_mean_free_path_along_best_axis_1e-16_ohm_m2": 11.3, "resistivity_times_mean_free_path_along_worst_axis_1e-16_ohm_m2": 15.5}, "ground_state": {"method": "r²SCAN", "program": "dft", "energy_above_hull_meV_per_atom": 83, "magnetic_order": "none"}, "notes_on_the_results": {"notes": ["The plasma frequency is 6.10 eV in the ab plane and 4.72 along c, with a root mean square of 5.68. On their own k-mesh, these sums have 0.36 states per eV and atom at the Fermi level.", "The resistivity times λ is 11.3 × 10⁻¹⁶ Ω m² in the ab plane and 15.5 along c, with a harmonic mean of 12.4."]}, "run_times": {"this_property": ["r²SCAN single point with band energies (9 atoms, 320 k-points, bands at 78 k-points): 18 s on 4 vCPUs (Intel Xeon).", "r²SCAN single point with band energies, 4 runs (9 atoms, 320 k-points): from 10 s (bands at 150 k-points) to 48 s (bands at 320 k-points) on 16 vCPUs, summing to 86 s.", "BoltzTraP2, band interpolation and Boltzmann transport, 3 runs (9 atoms, 4 bands): from 8 s (78 irreducible k-points) to 10 s (150 irreducible k-points) on 4 vCPUs (AMD EPYC), summing to 26 s.", "Together these used 26 vCPU-minutes."]}}